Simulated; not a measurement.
{"formula": "Ta2O5", "space_group": "C2/c", "property": "point defect", "of": {"defect": "H on O's site", "site": ["O", "8f", 0.1103, 0.4452, 0.975]}, "method": {"name": "r²SCAN supercell at one k-point, searched from several starting structures in PBEsol, corrected for its size, and set against HSE06's band edges, with the energies of the states that are stable or nearly so from a larger supercell of 168 atoms", "program": "VASP 6.6.1, with our DFT code for the band edges and the permittivity, and pydefect 0.10.1 for the correction", "known_error": "This sort of defect wasn't checked systematically, but donors' levels deeper than 0.1 eV were 0.4 eV from measured ones on average, and anion vacancies' 0.6 eV; formation energies were 0.5 eV off for Schottky and Frenkel pairs, nearly all in halides, and a like calculation of neutral oxygen vacancies was 0.8 eV off; those tests had no larger supercell."}, "notes": ["Only the nearest neighbours are listed, so longer bonds may be left out. An element's sites are numbered in the order in which the structure lists them. In such a compound of Ta, HSE06's gap may be too wide as well as too narrow, and the levels' depths err with it. The edges' error also passes into the formation energies of charged states, and of those with a shallow or localised carrier.", "The remaining notes are on the crystal's structure and ground state.", "In a wide-gap oxide of Ti, V, Nb, Ta, Mo or W, the gap in r²SCAN is typically 0 to 15% below the measured edge of absorption, by our tests."], "caution": "Some of these results are doubtful; see the notes after them.", "structure": {"cell": {"a": 12.82, "b": 4.867, "c": 5.534, "beta": 103.83}, "sites": [["Ta", "8f", 0.1403, 0.2463, 0.2653], ["O", "4e", 0, 0.1032, 0.25], ["O", "8f", 0.1103, 0.4452, 0.975], ["O", "8f", 0.2049, 0.0707, 0.6276]], "relaxed_in": "r²SCAN", "starting_structure": "a calculated one from the Open Quantum Materials Database"}, "values": {"host_band_gap_eV": 4.69, "stable_charges": [1, 0], "further_charges_may_be_stable": true, "transition_levels": [{"charges": "+1/0", "above_valence_band_eV": 4.15, "below_conduction_band_eV": 0.54, "kind": "electron localised at the defect"}], "formation_energy_with_fermi_level_at_valence_band_top_eV": {"+1": -2.58, "0": 1.56}, "formation_energy_with_fermi_level_in_mid_gap_eV": -0.24, "growth_for_these_energies": {"favours_the_defect": "most", "chemical_potentials_from_elements_at_0_K_eV": {"H": -0.71, "O": -4.28}, "in_equilibrium_with": ["H₂ gas at 1000 K and 1 bar", "solid Ta₄O₅ (structure by analogy)"]}, "unpaired_electrons": {"+1": 0, "0": 1}, "capture_of_a_carrier": {"charge_before": 0, "captures": "hole", "zero_phonon_line_eV": 4.15, "relaxation_energy_eV": 0.69, "mean_phonon_energy_meV": 82, "huang_rhys_factor": 8.4, "classical_barrier_to_nonradiative_capture_eV": 4.35, "emission_peak_if_radiative_eV": 3.46, "emission_width_at_300_K_eV": 0.58}}, "ground_state": {"method": "r²SCAN", "program": "our DFT code", "energy_above_hull_meV_per_atom": 0, "magnetic_order": "none"}, "notes_on_the_results": {"notes": ["Charges from +1 to −1 were calculated, in a supercell of 70 atoms whose images lie 9.7 Å apart. There, at one mean-value k-point, away from Γ, VASP relaxed 30 defect structures with PBEsol, and then, with r²SCAN, the best at each charge that the defect held. A relaxation stops, often at its first step in the second functional, once it is predicted to gain under 4 meV more in the first or 8 meV in the second, and that gain is counted. One that runs out of steps may have up to 50 meV left. The size correction (after Kumagai and Oba) uses a static permittivity of 20 to 47 by axis. Each of three sites of O had its own search through the charges. The numbers here are for the site O2, on which the defect costs least in r²SCAN, to within 0.05 eV, at a charge of 0.", "Aligned by the mean electrostatic potential, HSE06's valence-band top lies 0.72 eV below r²SCAN's, and its conduction-band bottom 0.33 eV above r²SCAN's, whose gap is 3.64 eV with the supercell's settings. These values leave out spin–orbit coupling, which narrows the ground state's gap by 0.04 eV. Unless it is said below, a deep level stays put while those edges move, so its depth changes by that edge's shift.", "With r²SCAN, VASP also relaxed the states that are stable or nearly so in a larger supercell, of 168 atoms whose images lie 12.8 Å apart, and corrected them likewise. That changed their energies by +0.01 eV at +1 and 0.00 eV at 0 with the electron trapped. The results include those changes, while the structures, the relaxation that follows a capture and any other state's energy are the first cell's. Counting from the valence-band top, the first cell alone gave (+1/0) at 4.16 eV.", "At the level (+1/0) the electron is localised on a single Ta (one with 1 H and 5 O neighbours). Its energy is taken from the orbital that it fills, in the distorted cell with that orbital empty, since r²SCAN would spread it out, and moves with the conduction-band bottom from r²SCAN to HSE06. It isn't known whether the defect can turn negative, since no starting structure put a second electron into the first one's distortion.", "At a charge of +1, it has 2 Ta at 1.94 to 2.04 Å, where O had 2 Ta at 1.84 to 1.99 Å. At a charge of 0 the defect has the localised electron. 62% of its orbital is on one Ta, with 11% on another Ta nearby. The first Ta's 5 bonds to O, of 1.87 to 2.11 Å, lengthen by between 0.01 and 0.13 Å, and its bond to H, of 1.94 Å, shortens by 0.06 Å.", "At a charge of 0 the defect can capture a hole from the valence-band top, which frees 4.15 eV. The atoms then move, by 2.3 amu^½ Å in mass-weighted distance, and give 0.69 eV to phonons, so the emission peaks at 3.46 eV. Of that relaxation, 0.30 eV is the correction for the cell's size, mostly for the ions' polarisation beyond it. The motion and its forces are only those within the cell. By the forces that set off that motion, the phonons' mean energy is 82 meV, and so the Huang–Rhys factor is 8.4. That makes the band 0.56 eV wide at half its height in the cold, and 0.58 eV at 300 K. The two states' parabolas cross 4.3 eV up, which is the classical barrier to capture without light. Any error in HSE06's gap passes into these energies. Stiff modes rule the phonons' mean energy, so the Huang–Rhys factor is a lower bound. The hole is taken from its band's edge, though by this method it first traps itself in this crystal, by 0.51 eV, which would lower the zero-phonon line by as much. In our tests in GaN, this method's emission peaks were 0.15 to 0.9 eV too low.", "At a charge of −1 the extra electrons spread widely from each of the search's usual starting structures that settled in PBEsol, whose conduction band lies too low. So four distorted starting structures were relaxed again at a k-point where that band lies 0.09 eV higher. None gave a settled structure with those electrons localised in the gap. A DX centre isn't ruled out.", "The levels on the other sites are only for information, and are from r²SCAN's energies in the first supercell, counted from HSE06's valence-band top. On O3 it costs 0.37 eV more in mid-gap, and has (+1/0) at 4.29 eV. On O1 it costs 0.41 eV more in mid-gap, and has (+1/0) at 4.15 eV.", "H₂ and O₂ are taken as no richer than at 1000 K and 1 bar, and all else is at 0 K. Steam and hydrogen's other gaseous compounds are counted only as solids at 0 K, so in a crystal that hydrogen reduces easily the true formation energy is higher. With the Fermi level less than 2.58 eV above the valence-band top its energy is below zero, so it would form until it had pushed the Fermi level back.", "The functionals r²SCAN, HSE06 and DD-RSH-CAM agree that this defect can turn positive (a donor level), and that it is stable at a charge of +1 and 0. A level counts here however deep it is, and needn't dope the crystal. Further charges may be stable in each. The one level that can be compared is (+1/0): r²SCAN, HSE06 and DD-RSH-CAM put it 88%, 92% and 85% of the way up their gaps, and differ by 7% of the gap. These results aren't independent: each hybrid starts from r²SCAN's structures and spins and tries no other charge, and r²SCAN takes HSE06's band edges."]}, "run_times": {"this_property": ["Our DFT code, r²SCAN single point (14 atoms, 60 k-points): 4 s on 4 vCPUs (AMD EPYC).", "Our DFT code, HSE06 single point with band energies (14 atoms, 36 k-points, bands at 7 k-points): 61 s on 16 vCPUs (AMD EPYC).", "Our DFT code, r²SCAN single point with band energies (14 atoms, 120 k-points, bands at 4 k-points): 8 s on 4 vCPUs (AMD EPYC).", "Our DFT code, r²SCAN DFPT Γ-point phonons, permittivity and Born charges with their ground state (14 atoms, 60 k-points, further k-points of its own for the field's response): 23 s on 16 vCPUs (AMD EPYC).", "pydefect, finite-size charge corrections, 40 runs: 1 to 4 s each on 4 vCPUs (AMD EPYC), summing to 66 s.", "Its runs, timed or not, include those on the perfect crystal, and any on an element, but not those behind its hull of competing phases."]}}